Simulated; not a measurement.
{"formula": "TlSmTe2", "space_group": "R-3m", "property": "Bader charges", "method": {"name": "r²SCAN+rVV10, with Bader's analysis of the density", "program": "our DFT code", "known_error": "In our tests on ten compounds of lanthanides with 4f in the core, our DFT code's charge on the lanthanide was 0.03 to 0.08 e higher than VASP's, and no other element's differed by more."}, "notes": ["A Bader charge is not an oxidation state: in a salt it's usually smaller, and in an alloy it also counts how the atoms share the space.", "Our own script averages the atoms' charges, and gives any maximum of the density on a bond between two like atoms of a non-metal or metalloid to those atoms.", "The values leave out spin–orbit coupling.", "The remaining notes are on the crystal's structure and ground state.", "Sm is calculated as trivalent, with its 4f electrons held in the core, so their moment and levels are left out. Its PAW file is pslibrary's, regenerated with an added f projector that was set by agreement with VASP.", "Without spin–orbit coupling, a narrow gap in r²SCAN+rVV10 of a compound of Sb, Te, Hg or Tl can be too wide as well as too narrow.", "With spin–orbit coupling a gap in r²SCAN+rVV10 is usually too narrow, so it needn't be nearer the real one than the gap without.", "The ground state's values with spin–orbit coupling are our DFT code's without it, plus the changes that VASP finds in r²SCAN, since our DFT code can't add it with our PAW files that hold 4f electrons in the core."], "caution": "The crystal's structure or ground state is in some doubt; see the notes after the results.", "values": {"mean_charges_e": {"Tl": 0.5, "Sm": 1.74, "Te": -1.12}, "mean_basin_volumes_Å3": {"Tl": 32.0, "Sm": 20.2, "Te": 44.0}}, "structure": {"cell": {"a": 4.476, "c": 24.247}, "sites": [["Tl", "3a", 0, 0, 0], ["Sm", "3b", 0, 0, 0.5], ["Te", "6c", 0, 0, 0.2401]], "relaxed_in": "r²SCAN+rVV10", "starting_structure": "a calculated one from the Materials Project"}, "ground_state": {"method": "r²SCAN+rVV10", "program": "our DFT code", "energy_above_hull_meV_per_atom": 0, "magnetic_order_without_4f_moments": "none"}, "notes_on_the_results": {"notes": ["The remaining notes are on the crystal's structure and ground state.", "The ground state's band edges weren't searched for again with spin–orbit coupling, so its gap with that may be too wide."]}, "run_times": {"this_property": ["Our DFT code, r²SCAN+rVV10 single point with Bader charges (4 atoms, 338 k-points): 14 s on 4 vCPUs (AMD EPYC)."]}}